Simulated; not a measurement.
{"formula": "Ag3Zn", "space_group": "P6_3/mmc", "property": "orbital make-up of the electronic states", "method": {"name": "r²SCAN, with Löwdin's projections of the states", "program": "our DFT code", "known_error": "In our tests on 61 crystals, our DFT code and VASP agreed within 0.05 eV on a centre and 1 point on a share nine times in ten, but another choice of orbitals often changes a share by 10 to 60% of itself, and typically moves a centre by 0.1 eV, or by 0.3 for an early metal's d and 0.7 for a metal's p."}, "notes": ["Our DFT code projects the states on free atoms' orbitals, made orthogonal by Löwdin's method, and our own script averages over energy, so counts and shares are approximate.", "A shell's centre is the mean energy of the middle 80% of its filled states, over all its element's atoms, and its marks are the means around their 10% and 90% points. Its count includes its share of the bonds, so a formally empty shell has one too.", "In our tests against measurement (in arXiv:1505.05245 and arXiv:2007.11150), r²SCAN put the d states of Zn and Cd 1.6 to 3.2 eV too high.", "Energies are from the Fermi level, and states are counted down to −12 eV, or −17 for Zn 3d. A shell may have gaps between its marks, so its centre is a mean and needn't be a level. Weight in a distant band can pull a mark far out, and the centre too.", "Densities of states are of both spins, and are converged to about 5%, except beside narrow peaks and in dips. Those at the Fermi level are averaged over about 0.1 eV, so beside a steep edge they take in its tail."], "caution": "Some of these results are doubtful; see the notes after them.", "values": {"filled_shells": {"Ag 4d": {"electrons_per_atom": 9.9, "centre_eV": -5.02, "lower_mark_eV": -6.4, "upper_mark_eV": -3.7}, "Zn 3d": {"electrons_per_atom": 10.0, "centre_eV": -7.68, "lower_mark_eV": -7.8, "upper_mark_eV": -7.0}}, "states_at_the_fermi_level_per_eV_per_atom": 0.24, "mean_states_per_eV_per_atom_in_ranges_from_the_fermi_level": {"−1.5 to 0 eV": 0.26, "−0.3 to 0 eV": 0.27, "0 to 0.3 eV": 0.23, "0 to 1.5 eV": 0.26}, "shares_at_the_fermi_level_percent": {"Ag 4d": 11, "the rest": 88}, "states_at_the_fermi_level_per_eV_per_atom_of_its_element": {"Ag 4d": 0.036, "Zn 3d": 0.004}}, "structure": {"cell": {"a": 5.723, "c": 4.64}, "sites": [["Ag", "6h", 0.8313, 0.6626, 0.25], ["Zn", "2c", "1/3", "2/3", 0.25]], "relaxed_in": "r²SCAN", "starting_structure": "a calculated one from the Materials Project"}, "ground_state": {"method": "r²SCAN", "program": "our DFT code", "energy_above_hull_meV_per_atom": 17, "magnetic_order": "none"}, "notes_on_the_results": {"notes": ["Within 1.5 eV of the Fermi level the density of states, per eV and atom and averaged over about 0.1 eV, is highest (0.31) at −0.80 eV. Within 1.5 eV of the Fermi level it is lowest (0.20) at −1.25 eV.", "The rest of the states lies in shells that aren't named, such as most elements' outer s, or in no orbital, as between the atoms. At the Fermi level it is so large that the named shells are a poor description. Most metals' empty p shells aren't projected on, so their neighbours' counts and shares take in part of that weight."]}, "run_times": {"this_property": ["Our DFT code, r²SCAN single point with density of states (8 atoms, 392 k-points, 2,366-point k-mesh for the density of states): 32 s on 4 vCPUs (AMD EPYC)."]}}